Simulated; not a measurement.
{"formula": "KMo6S8", "space_group": "R-3", "property": "magnetic ordering temperature, exchange couplings and magnons", "method": {"name": "r²SCAN linear response, with a classical Monte Carlo", "program": "The DFT code and UppASD 6.0.2"}, "notes": ["The spins are turned slightly, with all the electrons free to relax, and the energy is mapped on E = −Σ J e·e over pairs of unit vectors, so a positive J favours parallel spins.", "The model leaves out anisotropy, which can hold a collinear order against a small gain.", "The Curie–Weiss temperature is much rougher than an ordering temperature, and can have the wrong sign where couplings compete.", "A coupling's neighbours are the number of such pairs that an atom of its first site has, on average."], "caution": "Some of these results are doubtful; see the notes after them.", "values": {"curie_temperature_K": null, "mean_field_temperature_K": null, "curie_weiss_temperature_K": 20, "model_keeps_the_order": false, "magnon_bandwidth_meV": null, "mean_spins_with_what_they_induce_μB": {"Mo": 0.22}, "chief_couplings": [{"pair": "Mo–Mo", "distance_Å": 2.65, "neighbours": 2, "J_meV": 0.12}, {"pair": "Mo–Mo", "distance_Å": 2.71, "neighbours": 2, "J_meV": 1.36}, {"pair": "Mo–Mo", "distance_Å": 3.45, "neighbours": 1, "J_meV": 0.27}, {"pair": "Mo–Mo", "distance_Å": 3.79, "neighbours": 1, "J_meV": 2.73}, {"pair": "Mo–Mo", "distance_Å": 6.19, "neighbours": 2, "J_meV": -0.17}, {"pair": "Mo–Mo", "distance_Å": 6.66, "neighbours": 2, "J_meV": 0.14}, {"pair": "Mo–Mo", "distance_Å": 6.66, "neighbours": 4, "J_meV": -0.03}, {"pair": "Mo–Mo", "distance_Å": 8.64, "neighbours": 1, "J_meV": -0.14}]}, "structure": {"cell": {"a": 9.356, "c": 11.699}, "sites": [["K", "3a", 0, 0, 0], ["Mo", "18f", 0.009, 0.1679, 0.4042], ["S", "6c", 0, 0, 0.2478], ["S", "18f", 0.0203, 0.3141, 0.5832]], "relaxed_in": "r²SCAN", "starting_structure": "a calculated one from the Materials Project"}, "ground_state": {"method": "r²SCAN", "program": "dft", "energy_above_hull_meV_per_atom": 29, "magnetic_order": "ferromagnetic", "kind_of_order_is_decided_in_this_method": false}, "notes_on_the_results": {"notes": ["No d or f shell in it has a moment of over 0.25 μB, so the model takes the atoms with the largest moments for its spins. Such moments needn't act as rigid spins, so its temperatures may be far off.", "In this calculation it is a metal.", "All of one atom's couplings add up to: Mo +5.05 meV. The model fades them out between 12 and 24 Å, and each sum is of the faded ones, though the chief couplings are given whole.", "Cooled in UppASD, the model ends in a spiral or canted state, 0.75 meV per spin below this order. That gain is 23.0% of the cooled state's energy. In that state the Mo–Mo pairs at 6.66 Å that are parallel in this order have a mean cosine of +0.33, and the Mo–Mo pairs at 8.27 Å that are parallel in this order have a mean cosine of −0.37.", "In a classical Monte Carlo (UppASD) the cooled state orders at 10 K, against 25 K in mean field. Since that state isn't the collinear order that was calculated, neither of its temperatures is given as a value. Couplings from small turns may not hold so far from the calculated order, so they suggest only that turning some spins would lower it. Moments this small change their size as they turn, which the model leaves out, so the temperatures may be wrong by a factor of two or more.", "The response is on a k-mesh of 432 points, with a smearing of 0.1 eV.", "A metal's distant couplings converge slowly. In our test on 142 metals of up to 16 atoms, by the force theorem, a k-mesh 1.5 times as fine, with the couplings faded out by 36 Å, changed the mean-field temperature by a median 1%. It changed those stiffnesses and magnon speeds that we would give as values by a median 3%, and one in ten by over 14%, and it reversed the order's stability against small turns in 9 of the metals.", "The remaining notes are on the crystal's structure and ground state.", "The magnetic order is undecided, since a rougher run with opposed spins, which are slight within the atomic spheres, ended near or below parallel spins and wasn't followed up. DFT often gives a metal weak moments that the real one lacks, so this one's may not be real."]}, "run_times": {"this_property": ["r²SCAN single point (15 atoms, 54 k-points, spin-polarised, light settings): 11 s on 4 vCPUs (AMD EPYC).", "r²SCAN single point with exchange couplings (15 atoms, 432 k-points, spin-polarised): 17 min on 16 vCPUs (Intel Xeon).", "UppASD, classical Heisenberg Monte Carlo temperature scan with the model's ground state (6 spins and 3,534 couplings per cell, supercells of some thousands of spins): 8.6 min on 2 vCPUs (Intel Xeon).", "Together these used 5.0 vCPU-hours."]}}